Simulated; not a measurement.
{"fragment": "CH2CH(CH2)O", "formula": "C3H5O", "face": "Mo(111)", "about": "Part of a network of reactions for the thermal atomic layer deposition of Mo on itself. The slab was cut from the crystal at rev-vdW-DF2's lattice (a = 3.149 Å), and is 9.7 Å thick, with its lowest 50% of atoms held. In rev-vdW-DF2 its surface energy is 8% above that of the lowest face that was tried, (110). In rev-vdW-DF2's tests of this slab with Cl, CO and an adatom, a finer k-mesh than the energies' moved an energy of adsorption by up to 0.03 eV (1.5%), a wider cell (where the site was the same) by 0.010 eV (0.6%), and more held layers by 0.06 eV (3.7%), where the percentages are of those energies' mean size.", "method": "Plane-wave PAW DFT. rev-vdW-DF2 made the structures and vibrations, from starts that learned potentials proposed, and r²SCAN+rVV10, optB88-vdW and RPBE are single points on those structures. optB88-vdW is close kin to rev-vdW-DF2, so their agreement shows little, and RPBE has no dispersion, so it binds large fragments too weakly. A star marks what is adsorbed. Each fragment is alone in its cell on a clean face, where a film that grows is crowded and rough. Energies are electronic, with no zero-point energy unless they say so. The slab is Mo84, with its lowest 42 atoms held, in a cell of 1.20 nm² by 27.5 Å, with a dipole correction. Its k-mesh is 2×2 shifted for structures and 3×3 shifted for energies, which are extrapolated from a Gaussian smearing of 0.2 eV. Each energy had a search for lower electronic states. rev-vdW-DF2's also tested for a magnet, and the other methods have spin only where it found one. Free molecules and solids were relaxed in rev-vdW-DF2 too, in cells and meshes of their own, and each method has one cutoff for them and the slab. Atoms count as bonded within 1.22 times the sum of their covalent radii plus 0.1 Å, and hollows of different stacking aren't told apart. Wavenumbers are with the slab held still, so by the reduced mass the stretch of a bond to one of its atoms is too low, by up to about half where that atom is much the lighter.", "search": "The learned potential PET-MAD relaxed 112 starts, which were made by docking it at random sites. It then tried 64 changes to the lowest. Another learned potential relaxed 144 more starts. DFT relaxed 5 of the proposed structures.", "known_errors": ["Against 9 binding energies of H, O and small molecules on Ru, Rh and Ir, derived from measurements, the mean absolute error was 0.33 eV (29% of the mean size) in rev-vdW-DF2, 0.49 (43%) in r²SCAN+rVV10, 0.33 (29%) in optB88-vdW and 0.29 (25%) in RPBE. In rev-vdW-DF2, all of them were too strong. RPBE's error is mostly that of NH₃ and two alkanes, which it binds too weakly or not at all. In rev-vdW-DF2, 7 differences between them of over 0.2 eV (0.61 on average) were 25% off, and 100% had the right sign. So rev-vdW-DF2 missed our pass mark (0.2 eV and 25%, with differences under 50% off and 85% right in sign). Trends between faces are barely tested. No measured case had a halogen, a precursor or a large ligand, or was on Mo or a compound.", "A random 75 early fragments were searched again, about three times as hard and from another seed. In rev-vdW-DF2 that found a state over 0.1 eV lower (3% of a mean formation energy) in 6 of them, by at most 0.8 eV. The larger ones among them had had about 50 to 65 starts on PET-MAD, where later ones have 112."], "first_starts_that_became_something_else_on_PET-MAD": {"CH2C(CH2)O* + H*": 16, "CH2CHO* + CH2*": 8, "cyclo[CH(O)CH2CH2]*": 5, "cyclo[CH(CH2)CH2O]*": 5, "others": 3}, "formation_energy_eV": {"reaction": "3 CH4(g) + H2O(g) → CH2CH(CH2)O* + 4.5 H2(g)", "rev-vdW-DF2": 1.51, "r²SCAN+rVV10": 1.66, "optB88-vdW": 1.44, "RPBE": 2.95, "range": "1.51 eV, 80% of their mean size (0.22 eV without RPBE)", "signs": "agree"}, "in_rev-vdW-DF2": {"bonded": "C to 1 Mo (×2); O to 1 Mo", "bonds_to_the_slab_Å": {"C1–Mo(s)": [2.17], "C6–Mo(s)": [2.18], "O9–Mo(s)": [1.9]}, "own_bonds_Å": {"C1–H2": 1.12, "C1–H3": 1.11, "C1–C4": 1.53, "C4–H5": 1.11, "C4–C6": 1.53, "C6–H7": 1.12, "C6–H8": 1.11, "C4–O9": 1.43}, "bader_charge_e": -1.33, "bader_charges_e": {"C1": -0.38, "H2": -0.02, "H3": -0.0, "C4": 0.52, "H5": 0.01, "C6": -0.4, "H7": -0.01, "H8": -0.0, "O9": -1.06}, "work_function_eV": {"clean": 4.27, "with_it": 4.2}, "d_band_centre_of_the_bonded_atoms_when_clean_eV": -0.09, "largest_move_of_a_slab_atom_Å": 0.15, "wavenumbers_cm-1": "81 142 160 288 308 357 407 468 517 560 610 844 912 932 952 1058 1108 1138 1244 1293 1324 1343 2790 2795 2845 2853 2875", "poses_and_their_eV_above_it_on_the_structures_mesh": [["C to 1 Mo (×2); O to 1 Mo", 0.0], ["C to 1 Mo (×2); O to 2 Mo", 0.09], ["C to 2 Mo (×2); O to 2 Mo", 0.21]], "structure_Å": "C1 0.00 0.00 1.88; H2 -0.32 0.95 2.37; H3 -0.68 -0.81 2.24; C4 1.44 -0.29 2.31; H5 1.50 -0.35 3.41; C6 2.35 0.83 1.80; H7 2.00 1.79 2.26; H8 3.39 0.64 2.13; O9 1.88 -1.56 1.84; Mo(s) -1.12 0.47 0.08; Mo(s) 3.06 1.94 0.06; Mo(s) 2.20 -2.37 0.15"}, "run_times": ["a search for a fragment's poses with the learned potential PET-MAD (93 atoms): 523 s on 16 vCPUs (Intel Xeon).", "relaxations with a learned potential, and not DFT (93 atoms): 21 s on one shared H100.", "rev-vdW-DF2 relaxation of a slab, 6 runs (84 to 93 atoms): 71 to 322 s each on 16 vCPUs (AMD EPYC, Intel Xeon).", "rev-vdW-DF2 single point on a slab, with a search for lower electronic states, 4 runs (84 to 93 atoms): 73 to 1,042 s each on 16 vCPUs (AMD EPYC, Intel Xeon).", "r²SCAN+rVV10 single point on a slab, with a search for lower electronic states, 2 runs (84 to 93 atoms): 220 to 747 s each on 16 vCPUs (AMD EPYC, Intel Xeon).", "optB88-vdW single point on a slab, with a search for lower electronic states, 2 runs (84 to 93 atoms): 70 to 190 s each on 16 vCPUs (AMD EPYC, Intel Xeon).", "RPBE single point on a slab, with a search for lower electronic states, 2 runs (84 to 93 atoms): 80 to 109 s each on 16 vCPUs (AMD EPYC, Intel Xeon).", "rev-vdW-DF2 force constants of an adsorbate by finite differences in the DFT code, 2 runs (93 atoms): 808 to 970 s each on 16 vCPUs (AMD EPYC)."]}